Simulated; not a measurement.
{"formula": "BiCu2Cl6", "space_group": "C2", "property": "orbital make-up of the electronic states", "method": {"name": "r²SCAN+U+rVV10 (U = 3 eV on Cu), with Löwdin's projections of the states", "program": "our DFT code", "known_error": "In our tests on eleven compounds of Cr to Ni, VASP's U, which acts on other orbitals than our DFT code's, gave the d states 1 to 9 points more of the valence edge, in one made the lowest empty state another band's, and moved the d states' centre up by up to 0.4 eV and the anion's p down by up to 0.6 in the five where those were compared, while another choice of orbitals often changes a share by 10 to 60% of itself."}, "notes": ["Our DFT code projects the states on free atoms' orbitals, made orthogonal by Löwdin's method, and our own script averages over energy, so counts and shares are approximate.", "A shell's centre is the mean energy of the middle 80% of its filled states, over all its element's atoms, and its marks are the means around their 10% and 90% points. Its count includes its share of the bonds, so a formally empty shell has one too.", "Energies are from the valence-band top, and states are counted down to −12 eV, or −17 for Bi 6s, Bi 6p and Cl 3p. A shell may have gaps between its marks, so its centre is a mean and needn't be a level. Weight in a distant band can pull a mark far out, and the centre too.", "The U lowers the filled states of the shell that it acts on and raises the empty ones, so these figures depend on its size.", "The shares of the highest filled and the lowest empty state are means over any states that are degenerate with them. Those within 0.3 eV can differ, since a flatter band nearby can outweigh that state.", "The rest of the states lies in shells that aren't named, such as most elements' outer s, or in no orbital, as between the atoms. Most metals' empty p shells aren't projected on, so their neighbours' counts and shares take in part of that weight.", "These states are calculated without spin–orbit coupling, which would split Bi 6p.", "The remaining notes are on the crystal's structure and ground state.", "In our tests on five chlorides and bromides, the gap in r²SCAN with a U was up to 1.5 eV too narrow.", "r²SCAN+U+rVV10 can choose the wrong magnetic order, or give one to a crystal that really has none.", "Where Cu is beyond divalent, the gap and the moments can be false: r²SCAN with a U gave both to LaCuO₃, whose films are paramagnetic metals (Wang et al., arXiv:2504.07369, 2025).", "With a U, an order of the d orbitals can distort a crystal far more than it really does."], "caution": "The crystal's structure or ground state is in some doubt; see the notes after the results.", "structure": {"cell": {"a": 12.335, "b": 11.516, "c": 6.357, "beta": 101.41}, "sites": [["Bi", "2a", 0, 0, 0], ["Bi", "2b", 0, 0.2285, 0.5], ["Cu", "4c", 0.14, 0.6749, 0.9901], ["Cu", "4c", 0.1477, 0.5531, 0.5636], ["Cl", "4c", 0.1188, 0.698, 0.3327], ["Cl", "4c", 0.127, 0.186, 0.8962], ["Cl", "4c", 0.1299, 0.8508, 0.8452], ["Cl", "4c", 0.1313, 0.042, 0.3908], ["Cl", "4c", 0.1316, 0.3818, 0.3755], ["Cl", "4c", 0.1345, 0.4967, 0.8836]], "relaxed_in": "r²SCAN+U+rVV10 (U = 3 eV on Cu)", "starting_structure": "a calculated one from the Alexandria database"}, "values": {"filled_shells": {"Bi 6s": {"electrons_per_atom": 2.0, "centre_eV": -9.56, "lower_mark_eV": -13.4, "upper_mark_eV": -2.1}, "Bi 6p": {"electrons_per_atom": 1.8, "centre_eV": null, "lower_mark_eV": null, "upper_mark_eV": -2.4}, "Cu 3d": {"electrons_per_atom": 9.6, "centre_eV": -2.5, "lower_mark_eV": -4.2, "upper_mark_eV": -0.8}, "Cl 3p": {"electrons_per_atom": 5.5, "centre_eV": -2.57, "lower_mark_eV": -4.5, "upper_mark_eV": -0.8}}, "shares_within_0.3_eV_of_the_valence_band_top_percent": {"Cu 3d": 57, "Cl 3p": 38, "Bi 6s": 1, "the rest": 4}, "shares_within_0.3_eV_of_the_conduction_band_bottom_percent": {"Cu 3d": 58, "Cl 3p": 38, "Bi 6p": 1, "the rest": 3}, "shares_of_the_highest_filled_state_percent": {"Cu 3d": 56, "Cl 3p": 39, "Bi 6p": 1, "the rest": 4}, "shares_of_the_lowest_empty_state_percent": {"Cu 3d": 61, "Cl 3p": 33, "Bi 6p": 1, "the rest": 5}, "other_spins_edge_below_the_valence_band_top_eV": 0.36, "other_spins_edge_above_the_conduction_band_bottom_eV": 2.61, "top_and_bottom_have_opposite_spins": false}, "ground_state": {"method": "r²SCAN+U+rVV10", "program": "our DFT code", "energy_above_hull_meV_per_atom": 56, "magnetic_order": "ferromagnetic", "kind_of_order_is_decided_in_this_method": false}, "notes_on_the_results": {"notes": ["Part of Bi 6p lies far down, among the s bands, which pull its lower mark down to −14.9 eV, and can pull its centre too, which comes out at −5.31 eV, so neither is given as a value.", "The remaining notes are on the crystal's structure and ground state.", "The crystal's relaxation began in space group C2/c with 18 atoms in the primitive cell, and didn't keep that symmetry.", "The magnetic order is undecided, since the lowest states are too close to rank with confidence.", "The gap depends on the order: in r²SCAN+U+rVV10 and on the same k-points, another state, with opposed spins and no net moment, has a gap that is 0.09 eV wider.", "The electrons with a U may settle in several states, and this is the lowest that a search found in this cell."]}, "run_times": {"this_property": ["Our DFT code, r²SCAN+U+rVV10 single point with density of states (36 atoms, 4×4×4 k-mesh, 7×7×7 k-mesh for the density of states, spin-polarised): 40 min on 16 vCPUs (Intel Xeon)."]}}